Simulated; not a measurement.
{"formula": "ZrRuPtIn", "space_group": "F-43m", "property": "Mössbauer parameters", "of": {"nucleus": "99Ru"}, "method": {"name": "r²SCAN", "program": "dft", "known_error": "In our tests its isomer shifts missed 11 measured ones by 0.06 mm/s on average, of a range of 1.9."}, "notes": ["The parameters are for atoms at rest. Velocities are for the γ ray of 89.4 keV. The coupling is eQVzz, for the excited level's tabulated quadrupole moment Q of +231 mb (Stone, IAEA, INDC(NDS)-0833, 2021).", "The hyperfine field rests on the calculated magnetic order, leaves out its orbital and dipolar parts, which can be as large, and isn't given as a value. In our tests on two oxides, with parallel spins, it was 0.9 and 2.9 times the measured one.", "The isomer shift is against Ru metal, from the density at the nucleus by a straight line that is fitted to the measured shifts of 11 sites. Four of those are complex ions, which we calculated in salts of our own choice. We haven't compared this nucleus's calculated couplings with measured ones.", "Spin–orbit coupling is left out, which can move the gradients at and beside Pt and In. In our tests it moved some heavy elements' by next to nothing, and Bi's in Bi₂Se₃ by over half.", "The gradients are those of the magnetic state, whose order, uneven filling of the orbitals or slight distortion can give a site a gradient or an asymmetry that the structure's symmetry forbids.", "The remaining notes are on the crystal's structure and ground state.", "The magnetic orders were compared without spin–orbit coupling, which is strong on Ru, and can change which is lowest.", "r²SCAN can give a metal moments that are too large, or that the real one lacks, and can choose the wrong order."], "values": {"sites": {"Ru": {"isomer_shift_mm_per_s": -0.52, "quadrupole_coupling_mm_per_s": 0.01, "Vzz_1e21_V_per_m2": 0.065, "asymmetry": 0, "Vzz_axis": "along ⟨100⟩", "contact_hyperfine_field_T": null}}}, "structure": {"cell": {"a": 6.536}, "sites": [["Zr", "4a", 0, 0, 0], ["Ru", "4c", 0.25, 0.25, 0.25], ["Pt", "4d", 0.75, 0.75, 0.75], ["In", "4b", 0.5, 0.5, 0.5]], "relaxed_in": "r²SCAN", "starting_structure": "a calculated one from the Alexandria database"}, "ground_state": {"method": "r²SCAN", "program": "dft", "energy_above_hull_meV_per_atom": 74, "magnetic_order": "antiferromagnetic"}, "notes_on_the_results": {"notes": ["At Ru the calculation gives a contact hyperfine field of size 4.9 T.", "By Löwdin's projections, Ru's d orbitals hold 7.54 electrons, and dxy + dx²−y² − (dxz + dyz)/2 − dz² is 0.00, with z along the axis of Vzz. These counts move charge from anions to cations, so they compare only between sites with like neighbours, and to about 0.03 electron. A positive imbalance makes Vzz more positive, but uneven p orbitals, which aren't counted, often outweigh it.", "The structure's symmetry would allow no gradient at Ru, but the magnetic order, or a distortion too slight to be shown, breaks that symmetry."]}, "run_times": {"this_property": ["r²SCAN single point with electric field gradients, 2 runs (8 atoms, spin-polarised): 51 s (1,372 k-points) and 58 s (2,916 k-points) on 16 vCPUs (Intel Xeon).", "r²SCAN single point (8 atoms, 1,728 k-points, spin-polarised): 58 s on 16 vCPUs (Intel Xeon).", "Together these used 45 vCPU-minutes."]}}